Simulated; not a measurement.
{"formula": "YCuAu4Ga2", "space_group": "R-3m", "property": "Mössbauer parameters", "of": {"nucleus": "197Au"}, "method": {"name": "r²SCAN", "program": "dft", "known_error": "Those of linear gold(I) were 11 to 38% too small, and those of square-planar gold(III) up to 1.9 mm/s off, most of all where the measured one is near zero."}, "notes": ["Spin–orbit coupling is left out, which can move the gradients at and beside Au. In our tests it moved some heavy elements' by next to nothing, and Bi's in Bi₂Se₃ by over half.", "The line was fitted to shifts from −1.47 to +2.45 mm/s, so one outside that range may be further off."], "caution": "Some of these results are doubtful; see the notes after them.", "structure": {"cell": {"a": 4.39, "c": 25.969}, "sites": [["Y", "3a", 0, 0, 0], ["Cu", "3b", 0, 0, 0.5], ["Au", "6c", 0, 0, 0.1348], ["Au", "6c", 0, 0, 0.3968], ["Ga", "6c", 0, 0, 0.2435]], "relaxed_in": "r²SCAN", "starting_structure": "a calculated one from the Alexandria database"}, "values": {"sites": {"Au1": {"isomer_shift_mm_per_s": null, "quadrupole_splitting_mm_per_s": 0.5, "Vzz_1e21_V_per_m2": 4.69, "asymmetry": 0, "Vzz_axis": "along c (towards a neighbouring Ga)"}, "Au2": {"isomer_shift_mm_per_s": null, "quadrupole_splitting_mm_per_s": 0.5, "Vzz_1e21_V_per_m2": 4.74, "asymmetry": 0, "Vzz_axis": "along c (towards a neighbouring Cu)"}}}, "ground_state": {"method": "r²SCAN", "program": "dft", "energy_above_hull_meV_per_atom": 60, "magnetic_order": "none"}, "notes_on_the_results": {"notes": ["The parameters are for atoms at rest. Velocities are for the γ ray of 77.3 keV. The splitting has the sign of eQVzz, for the ground level's tabulated quadrupole moment Q of +547 mb (Stone, IAEA, INDC(NDS)-0833, 2021). A site's number counts its element's sites in the structure's order.", "At Au1 the isomer shift comes out as +1.68 mm/s.", "At Au1, a coarser mesh of k-points changes the quadrupole splitting by 0.04 mm/s.", "At Au2 the isomer shift comes out as +5.52 mm/s.", "At Au2, a coarser mesh of k-points changes the quadrupole splitting by 0.03 mm/s.", "By Löwdin's projections in the DFT code, Au1's d orbitals hold 9.68 electrons, and dxy + dx²−y² − (dxz + dyz)/2 − dz² is +0.01, with z along the axis of Vzz; Au2's d orbitals hold 9.61 electrons, and dxy + dx²−y² − (dxz + dyz)/2 − dz² is −0.05, with z along the axis of Vzz. These counts move charge from anions to cations, so they compare only between sites with like neighbours, and to about 0.03 electron. A positive imbalance makes Vzz more positive, but uneven p orbitals, which aren't counted, often outweigh it.", "The isomer shift is against a source in Pt, from the density at the nucleus by a straight line that is fitted to the measured shifts of 12 sites. It misses those by nearly a fifth of their range, so the shift isn't given as a value."]}, "run_times": {"this_property": ["r²SCAN single point with electric field gradients (8 atoms, 3,200 k-points): 82 s on 4 vCPUs (Intel Xeon).", "r²SCAN single point with electric field gradients on a coarser k-mesh as a check (8 atoms, 1,350 k-points): 71 s on 4 vCPUs (Intel Xeon).", "r²SCAN single point (8 atoms, 722 k-points): 33 s on 4 vCPUs (AMD EPYC).", "Together these used 12 vCPU-minutes."]}}